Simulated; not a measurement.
{"formula": "SnP3O9", "space_group": "P312", "property": "orbital make-up of the electronic states", "method": {"name": "r²SCAN, with Löwdin's projections of the states", "program": "our DFT code", "known_error": "In our tests on 61 crystals, our DFT code and VASP agreed within 0.05 eV on a centre and 1 point on a share nine times in ten, but another choice of orbitals often changes a share by 10 to 60% of itself, and typically moves a centre by 0.1 eV, or by 0.3 for an early metal's d and 0.7 for a metal's p."}, "notes": ["Our DFT code projects the states on free atoms' orbitals, made orthogonal by Löwdin's method, and our own script averages over energy, so counts and shares are approximate.", "A shell's centre is the mean energy of the middle 80% of its filled states, over all its element's atoms, and its marks are the means around their 10% and 90% points. Its count includes its share of the bonds, so a formally empty shell has one too.", "Energies are from the valence-band top, and states are counted down to −12 eV, or −17 for Sn 5s. A shell may have gaps between its marks, so its centre is a mean and needn't be a level. Weight in a distant band can pull a mark far out, and the centre too.", "The shares of the highest filled and the lowest empty state are means over any states that are degenerate with them. Those within 0.3 eV can differ, since a flatter band nearby can outweigh that state.", "The rest of the states lies in shells that aren't named, such as most elements' outer s, or in no orbital, as between the atoms.", "These states are calculated without spin–orbit coupling, which would split Sn 5p.", "The remaining notes are on the crystal's structure and ground state.", "The gap in r²SCAN is typically 20 to 30% too narrow, by our tests."], "caution": "Some of these results are doubtful; see the notes after them.", "structure": {"cell": {"a": 6.854, "c": 10.44}, "sites": [["Sn", "1a", 0, 0, 0], ["Sn", "1b", 0, 0, 0.5], ["P", "6l", 0.1238, 0.3957, 0.2786], ["O", "6l", 0.0542, 0.3056, 0.1485], ["O", "6l", 0.102, 0.4881, 0.6963], ["O", "6l", 0.2443, 0.0014, 0.39]], "relaxed_in": "r²SCAN", "starting_structure": "a calculated one from the Materials Project"}, "values": {"filled_shells": {"Sn 5s": {"electrons_per_atom": 1.2, "centre_eV": -4.09, "lower_mark_eV": -10.2, "upper_mark_eV": 0.0}, "Sn 5p": {"electrons_per_atom": 0.8, "centre_eV": -6.24, "lower_mark_eV": -8.7, "upper_mark_eV": -3.3}, "P 3p": {"electrons_per_atom": 1.1, "centre_eV": -6.88, "lower_mark_eV": -11.0, "upper_mark_eV": -3.0}, "O 2p": {"electrons_per_atom": 4.9, "centre_eV": -4.21, "lower_mark_eV": -8.7, "upper_mark_eV": -1.7}}, "shares_within_0.3_eV_of_the_valence_band_top_percent": {"Sn 5s": 51, "O 2p": 35, "P 3p": 3, "the rest": 11}, "shares_within_0.3_eV_of_the_conduction_band_bottom_percent": {"Sn 5s": 45, "O 2p": 17, "P 3p": 5, "Sn 5p": 2, "the rest": 31}, "shares_of_the_highest_filled_state_percent": {"Sn 5s": 51, "O 2p": 35, "P 3p": 3, "the rest": 10}, "shares_of_the_lowest_empty_state_percent": {"Sn 5s": 41, "O 2p": 15, "Sn 5p": 4, "P 3p": 3, "the rest": 37}}, "ground_state": {"method": "r²SCAN", "program": "our DFT code", "energy_above_hull_meV_per_atom": 34, "magnetic_order": "none"}, "notes_on_the_results": {"notes": ["What a shell has below the lowest energy that is counted, as in the 2s bands of N, O and F, is left out, so its count can be short. That limit may run through a band here, so the marks and centres of P 3p may depend on it.", "The remaining notes are on the crystal's structure and ground state.", "Learned potentials relaxed some other structures of this formula and put them higher, and DFT didn't calculate them, so one may still be lower."]}, "run_times": {"this_property": ["Our DFT code, r²SCAN single point with density of states (26 atoms, 75 k-points, 600-point k-mesh for the density of states): 50 s on 16 vCPUs (AMD EPYC)."]}}